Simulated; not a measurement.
{"title": "HCl breaking the last Si–N back bond of (*NH)Si(CH₃)₃, on α-cristobalite SiO₂(101) with 4.9 single silanols per nm²", "sort": "cleavage of the last back bond", "process": "chemical etching, by neutral molecules or atoms in a vacuum, with no ions, light or solvent", "equation": "(*NH)Si(CH₃)₃ + HCl(g) → *NH₂ + SiCl(CH₃)₃(g)", "notation": "A star marks an atom that is bound to the rest of the solid, a dot a dangling bond, and (g) one molecule or atom in the gas.", "surface": "α-cristobalite SiO₂(101) with 4.9 single silanols per nm². In place of one OH, a further Si atom with CH₃, CH₃ and CH₃ was bound to the surface through NH.", "molecules": ["HCl, hydrogen chloride"], "series": [{"series": "A molecule breaks one of a surface atom's bonds (the proton's relay: none; the surface: α-cristobalite SiO₂(101) with 4.9 single silanols per nm²; the site: 1; the bond: to *NH (a back bond); the atom's end groups: (CH₃)₃; the atom's bonds to the solid: 1; the added atom: Si through NH)", "what_changes": "the etchant", "here": "HCl"}, {"series": "A molecule breaks one of a surface atom's bonds (the etchant: HCl; the proton's relay: none; the surface: α-cristobalite SiO₂(101) with 4.9 single silanols per nm²; the site: 1; the bond: to *NH (a back bond); the atom's bonds to the solid: 1; the added atom: Si through NH)", "what_changes": "the atom's end groups", "here": "(CH₃)₃"}], "method": {"slab": "The slab was cut from the bulk crystal, with two sheets of tetrahedra. Its lowest layers are held at the bulk's places, and their cut bonds are capped with H. Its top was annealed with the learned potential PET-MAD-S 1.6, and r²SCAN+rVV10 then chose among several forms. For this record DFT relaxed all but the 40 held atoms of the slab's 125 (Si₃₃C₃H₂₅NO₆₃), in a periodic cell of 12.86 by 12.86 Å at 99° (1.63 nm²) that is 27.5 Å high. The cell's sides and the held atoms' places were set beforehand, with our DFT code, another plane-wave PAW code.", "dft": "Plane-wave PAW DFT in VASP 6.6.1, with a cutoff of 500 eV, the Γ point alone, Gaussian smearing of 0.01 eV and a dipole correction. Each gas is one molecule in a box, at the same cutoff. The PAW datasets are VASP's C_GW_new, Cl_h, H_GW, N_GW_new, O_GW_new and Si, whose projectors are applied in real space on slabs. Structures were converged on r²SCAN+rVV10's own forces, to 0.03 eV/Å unless a doubt says otherwise, by our optimiser, in which a learned potential only chooses the next point. Each energy is then a single point from a fresh start, with its total moment held at a whole number. Where a closed shell on a slab had orbitals that polarise easily, or a narrow gap, a start with opposed moments was tried too, and a triplet if that won, if the gap was narrow or, in r²SCAN+rVV10, if one atom had filled and empty levels close together. A molecule with a small gap was tried at other total moments. Other methods began from r²SCAN+rVV10's moments, and on a slab kept an open shell's total. The lowest state is given, and that search can miss a lower one. The values in HSE06-D3(BJ), rev-vdW-DF2 and RPBE are such single points on r²SCAN+rVV10's structures, and not those methods' own minima or saddles. RPBE has no dispersion term, so can put a state that dispersion binds, as it does a large adsorbed molecule, far too high. Short launches in RPBE start each run, seed its spins, and print the charges of r²SCAN+rVV10's orbitals, which they then hold still. Their energies and forces, of which VASP can warn, aren't used. HSE06's exact exchange is on VASP's coarser grid (PRECFOCK = Fast), which by an estimate puts about 1% of such cases off by 0.02 to 0.05 eV, or over 10% of a small value.", "search": "Paths were searched with the potential PET-MAD (PET-MAD-S 1.6, learned from r²SCAN without spin), with D3(BJ) added. From 1 choice of reacting atoms it relaxed 179 poses with the bonds half made, tried to climb from 29 of them to saddles, and drove the bonds from 16 other starts, and found 18 paths, repeats included. 7 of the lowest paths were then tried in DFT. The record gives one that runs downhill from the gas if there is one, and otherwise the lowest, preferring those without side reactions. Each saddle has a negative curvature in DFT, and was followed down on both sides. A lower path, or another reaction altogether, may exist. Any barrier between the gas and the path's start wasn't searched for in DFT. Beside those counts, a second search from 40 new starts, with another learned potential, offered DFT two further paths. The lowest product was also sought by a second search, from new starts. Adsorbed forms were then sought again, by 114 relaxations on PET-MAD, this time also keeping those in which a proton passes to a base. DFT relaxed none of the new forms.", "clusters": "A value “on a cluster” is the slab's in HSE06-D3(BJ), plus the named method's less HSE06-D3(BJ)'s on C3H14ClNSi2, which is cut from each structure around the reacting atoms, with H on its 3 cut bonds. A gas is its own cluster. Those runs are PySCF's, all-electron and scalar-relativistic (X2C), with density fitting and no counterpoise correction. The functionals are in x2c-TZVPPall with added diffuse functions, and the VV10 and rVV10 terms are evaluated on densities that were converged without them. CCSD(T) is on restricted Hartree–Fock orbitals in x2c-TZVPPall, with a frozen core, and without the empty natural orbitals that MP2 and HSE06 hardly fill. MP2 adds those orbitals and the step to x2c-QZVPPall with diffuse functions, without extrapolating. Whatever the cluster leaves out, such as most of a molecule's binding by dispersion, stays the hybrid's. As a test of the cut, the change from r²SCAN+rVV10 to HSE06-D3(BJ) in the reaction energy differs by 0.09 eV between cluster and slab, or 26% of that value. In six steps of deposition, ωB97M-V's values on a cluster lay a mean 0.07 eV (6%) from its values on the whole slab in our DFT code, mostly binding more, and 0.19 eV (25%) for one adsorption.", "zero_point_terms": "They are harmonic, from the vibrations of 18 atoms at and around the reacting bonds, with all the others held. DFT's are from central differences of 0.03 Å, which soften the turning of an X–H, so that a free H₂'s or HF's reads up to about 200i cm⁻¹. "}, "known_errors": ["Where 17 saddles from the same search were set against experiments, mostly for small molecules on silicon and metals, r²SCAN+rVV10's energy from the gas was off by 0.38 eV on average (70% of their mean size), and too low in 16. Against seven measured activation energies of eliminations from silanes, halodisilanes and germanes in the gas, r²SCAN+rVV10 with zero-point terms was off by 0.18 eV on average (8%), and missed our mark on the changes between like reactions (0.28 eV off, or about 100% of their mean size). On those molecules ωB97M-V (7%) and CCSD(T) (5%) met our marks. The highest step of one atom's removal didn't predict the measured activation energies of eight whole etches of Si and SiO₂, and missed our mark. Three of those, all by halogens or their atoms, had a stage for which no path to a stable product was found, and the other five were off by 0.8 eV on average (about 80%). These checks, and any counts of repeated searches, are from calculations in our DFT code, another code. The quickest 26 of 28 steps that were searched afresh in both codes had the same sort of outcome, though in one a search found only a part of the path. Their r²SCAN+rVV10 barriers and other energies differed by a mean 0.018 eV (under 2%), and by at most 0.05 eV but for two reaction energies (0.13 and 0.28 eV), whose searches probably found different products. The other 2 weren't compared.", "In a random 44 steps with a whole barrier, a harder search from another seed moved that by a mean 0.04 eV (3%), and lowered no highest saddle by over 0.05 eV, but in two it found only a barrier 0.3 or 0.5 eV (5 or 48%) higher. Of eight with a partial or stray path, it lowered one by 1.05 eV (75% of those barriers' mean). Of 11 with no barrier, it gave a saddle in one. ", "Energies are electronic ones, extrapolated to no smearing, with no zero-point, thermal or entropy terms and no spin–orbit coupling. They hold for this slab and coverage, and the slab's size wasn't varied for this case.", "A lower adsorbed form may still lie nearby. "], "doubts": ["Some of these results are doubtful; see the notes after them."], "reacting_bonds": {"mechanism_searched": "The reacting Si atom gains Cl, and the N atom from which it parts gains H.", "site_and_mechanism": "directly", "bonds_to_form": ["Si112–Cl126", "N111–H127"], "bonds_to_break": ["Cl126–H127", "Si112–N111"]}, "outcome": "One saddle was found on the path.", "values": [{"quantity": "barrier, for a later part of the step", "definition": "The energy of the saddle less that of the path's start.", "eV": {"r²SCAN+rVV10": 1.09, "CCSD(T) on a cluster": 1.08, "HSE06-D3(BJ)": 1.14, "rev-vdW-DF2": 1.05, "RPBE": 0.99, "ωB97M-V on a cluster": 1.06}, "agreement": "The slab's 3 methods with dispersion span 0.09 eV, or 8% of r²SCAN+rVV10's value.", "zero_point_term_to_add_eV": {"r²SCAN+rVV10": 0.01}}, {"quantity": "saddle's energy from the gas, for a later part of the step", "definition": "The energy of the saddle less that of the reactants apart. It's negative where the saddle lies below the gas's level.", "eV": {"r²SCAN+rVV10": 0.15, "CCSD(T) on a cluster": 0.32, "HSE06-D3(BJ)": 0.2, "rev-vdW-DF2": 0.17, "RPBE": 0.68, "ωB97M-V on a cluster": 0.22}, "agreement": "The slab's 3 methods with dispersion agree on the sign, and span 0.05 eV, or 33% of r²SCAN+rVV10's value. RPBE, without dispersion, has the same sign as r²SCAN+rVV10.", "zero_point_term_to_add_eV": {"r²SCAN+rVV10": 0.19}}, {"quantity": "reverse barrier, for a part of the step", "definition": "The energy of the saddle less that of the path's end.", "eV": {"r²SCAN+rVV10": 0.94, "CCSD(T) on a cluster": 0.98, "HSE06-D3(BJ)": 0.96, "rev-vdW-DF2": 0.91, "RPBE": 1.26, "ωB97M-V on a cluster": 0.93}, "agreement": "The slab's 3 methods with dispersion span 0.05 eV, or 5% of r²SCAN+rVV10's value.", "zero_point_term_to_add_eV": {"r²SCAN+rVV10": 0.04}}, {"quantity": "adsorption energy", "definition": "The energy of the path's start less that of the reactants apart. It's negative where the gas binds, and includes a proton's move to a base. Only places near the reacting sites were searched.", "eV": {"r²SCAN+rVV10": -0.94, "CCSD(T) on a cluster": -0.76, "HSE06-D3(BJ)": -0.94, "rev-vdW-DF2": -0.87, "RPBE": -0.31, "ωB97M-V on a cluster": -0.85}, "agreement": "The slab's 3 methods with dispersion agree on the sign, and span 0.07 eV, or 7% of r²SCAN+rVV10's value. RPBE, without dispersion, has the same sign as r²SCAN+rVV10.", "zero_point_term_to_add_eV": {"r²SCAN+rVV10": 0.18}}, {"quantity": "reaction energy", "definition": "The energy of the products apart less that of the reactants apart. It's negative where the step releases energy. The surface after was relaxed from this path's end, and may not be in its lowest form.", "eV": {"r²SCAN+rVV10": -0.33, "CCSD(T) on a cluster": -0.17, "HSE06-D3(BJ)": -0.24, "rev-vdW-DF2": -0.31, "RPBE": -0.7, "ωB97M-V on a cluster": -0.22}, "agreement": "The slab's 3 methods with dispersion agree on the sign, and span 0.09 eV, or 27% of r²SCAN+rVV10's value. RPBE, without dispersion, has the same sign as r²SCAN+rVV10.", "zero_point_term_to_add_eV": {"r²SCAN+rVV10": 0.12}}, {"quantity": "reaction energy before anything leaves", "definition": "The energy of the path's end less that of the reactants apart.", "eV": {"r²SCAN+rVV10": -0.79, "CCSD(T) on a cluster": -0.65, "HSE06-D3(BJ)": -0.76, "rev-vdW-DF2": -0.73, "RPBE": -0.58, "ωB97M-V on a cluster": -0.71}, "agreement": "The slab's 3 methods with dispersion agree on the sign, and span 0.06 eV, or 8% of r²SCAN+rVV10's value. RPBE, without dispersion, has the same sign as r²SCAN+rVV10.", "zero_point_term_to_add_eV": {"r²SCAN+rVV10": 0.15}}, {"quantity": "desorption energy of what leaves", "definition": "The energy of the products apart less that of the path's end. It includes the surface's relaxation afterwards, and no barrier to it was searched for.", "eV": {"r²SCAN+rVV10": 0.46, "CCSD(T) on a cluster": 0.48, "HSE06-D3(BJ)": 0.52, "rev-vdW-DF2": 0.43, "RPBE": -0.12, "ωB97M-V on a cluster": 0.49}, "agreement": "The slab's 3 methods with dispersion agree on the sign, and span 0.09 eV, or 20% of r²SCAN+rVV10's value. RPBE, without dispersion, has the opposite sign to r²SCAN+rVV10.", "zero_point_term_to_add_eV": {"r²SCAN+rVV10": -0.02}}], "rate_constants": {"about": "log₁₀ of rates in s⁻¹ over one saddle at one site, by harmonic transition-state theory. Each takes its method's energies, and r²SCAN+rVV10's quantum vibrations of the atoms that the zero-point terms cover, with those under 50 cm⁻¹ raised to that. The spread is that of the methods with dispersion. It isn't the whole error, since tunnelling, other paths, anharmonic motion and the other atoms' entropy are left out. None is given where a barrier is too low for the theory, or from a molecule that the method binds by under 3kT. They haven't been checked against measurements, and aren't rates of growth or etching.", "tables": [{"of": "From the gas over the saddle. It's for a free site and an ideal gas at 1 Torr, and holds while adsorbed molecules mostly desorb again. None is given where they would mostly fill the site. That saddle is only a later part's, and an earlier one may lie higher.", "rates": [{"celsius": 25, "log10_per_second": {"r²SCAN+rVV10": null, "CCSD(T) on a cluster": -6.6, "HSE06-D3(BJ)": null, "rev-vdW-DF2": null, "RPBE": -12.6, "ωB97M-V on a cluster": null}}, {"celsius": 250, "log10_per_second": {"r²SCAN+rVV10": -1.5, "CCSD(T) on a cluster": -3.1, "HSE06-D3(BJ)": -1.9, "rev-vdW-DF2": -1.7, "RPBE": -6.6, "ωB97M-V on a cluster": -2.1}, "spread_in_decades": 1.6}, {"celsius": 600, "log10_per_second": {"r²SCAN+rVV10": -0.2, "CCSD(T) on a cluster": -1.2, "HSE06-D3(BJ)": -0.5, "rev-vdW-DF2": -0.4, "RPBE": -3.3, "ωB97M-V on a cluster": -0.6}, "spread_in_decades": 1.0}]}, {"of": "From the path's start over the saddle. The molecule can desorb instead, so this doesn't rank gases by how readily they react. That saddle is only a later part's, and an earlier one may lie higher.", "rates": [{"celsius": 25, "log10_per_second": {"r²SCAN+rVV10": -6.2, "CCSD(T) on a cluster": -6.0, "HSE06-D3(BJ)": -7.0, "rev-vdW-DF2": -5.4, "RPBE": -4.5, "ωB97M-V on a cluster": -5.8}, "spread_in_decades": 1.6}, {"celsius": 250, "log10_per_second": {"r²SCAN+rVV10": 1.9, "CCSD(T) on a cluster": 2.0, "HSE06-D3(BJ)": 1.4, "rev-vdW-DF2": 2.3, "RPBE": null, "ωB97M-V on a cluster": 2.1}, "spread_in_decades": 0.9}, {"celsius": 600, "log10_per_second": {"r²SCAN+rVV10": 6.2, "CCSD(T) on a cluster": 6.3, "HSE06-D3(BJ)": 6.0, "rev-vdW-DF2": 6.5, "RPBE": null, "ωB97M-V on a cluster": 6.4}, "spread_in_decades": 0.5}]}, {"of": "Backwards from the path's end over the saddle. The molecule can desorb instead, so this doesn't rank gases by how readily they react. That saddle is only a later part's, and an earlier one may lie higher.", "rates": [{"celsius": 25, "log10_per_second": {"r²SCAN+rVV10": -5.2, "CCSD(T) on a cluster": -5.8, "HSE06-D3(BJ)": -5.5, "rev-vdW-DF2": -4.6, "RPBE": null, "ωB97M-V on a cluster": -5.0}, "spread_in_decades": 1.2}, {"celsius": 250, "log10_per_second": {"r²SCAN+rVV10": 1.8, "CCSD(T) on a cluster": 1.5, "HSE06-D3(BJ)": 1.6, "rev-vdW-DF2": 2.1, "RPBE": null, "ωB97M-V on a cluster": 1.9}, "spread_in_decades": 0.6}, {"celsius": 600, "log10_per_second": {"r²SCAN+rVV10": 5.5, "CCSD(T) on a cluster": 5.3, "HSE06-D3(BJ)": 5.4, "rev-vdW-DF2": 5.7, "RPBE": null, "ωB97M-V on a cluster": 5.5}, "spread_in_decades": 0.4}]}]}, "notes": ["A separate search over sites and conformers found no product of this equation alone that lies more than 0.05 eV below this path's."], "states": {"about": "All of these are r²SCAN+rVV10's, unless a key names another method. An atom's number is its place in the cell, and a bonded neighbour is any atom within about 1.3 times the sum of the covalent radii, which at a saddle can be a mere contact. Energies count from the surface before the step, with any arriving gas far away. An imaginary wavenumber is from DFT's curvature along a direction that the optimiser's model gave, so its size is roughly a lower limit. Stiff vibrations are the harmonic ones above 1300 cm⁻¹, of the atoms around the reacting bonds alone. A slab's gap and edges are those of the whole thin slab at its k-points, surface states and underside included, so they aren't the material's own. Where a molecule has no bound empty level, its LUMO is a state of its box. The dipole is the whole cell's, and is positive where its positive end is on top. Bader's charges are from VASP's smooth valence density, in basins that critic2 found, and in tests lay up to 0.23 e from those of our DFT code (about 6% of Si's, and 10% of H's). ", "in_order": [{"state": "the surface before the step", "is": "a minimum", "lengths_Å": {"Si112–N111": 1.76}, "bonded_neighbours_Å": {"N111": "H125 1.02, Si81 1.70, Si112 1.76", "Si112": "N111 1.76, C121 1.86, C117 1.86, C113 1.86"}, "bader_charges_e": {"N111": -2.01, "Si112": 2.86}, "gap_eV": {"r²SCAN+rVV10": 5.41, "HSE06-D3(BJ)": 6.24}, "band_edges_from_the_vacuum_eV": {"r²SCAN+rVV10": {"highest_filled": -6.78, "lowest_empty": -1.37}, "HSE06-D3(BJ)": {"highest_filled": -7.46, "lowest_empty": -1.22}}, "dipole_e_Å": 0.12, "angles_deg": {"Si112–N111–Si81": 125}}, {"state": "the arriving gas", "is": "a molecule of HCl", "lengths_Å": {"Cl126–H127": 1.28}, "stiff_vibrations_per_cm": [2979], "bonded_neighbours_Å": {"Cl126": "H127 1.28", "H127": "Cl126 1.28"}, "bader_charges_e": {"Cl126": -0.3, "H127": 0.3}, "homo_lumo_gap_eV": {"r²SCAN+rVV10": 7.79, "HSE06-D3(BJ)": 8.3}}, {"state": "the adsorbed complex", "is": "a minimum off the path, the lowest that was found with the gas whole, which may lie at another site", "energy_eV": -0.46, "lengths_Å": {"Cl126–H127": 1.35, "H127–O105": 1.58, "Cl126–H104": 2.29}, "bonded_neighbours_Å": {"H104": "O100 0.97", "O105": "H108 0.97, Si82 1.65", "Cl126": "H127 1.35", "H127": "Cl126 1.35"}, "bader_charges_e": {"H104": 0.72, "O105": -1.47, "Cl126": -0.48, "H127": 0.46, "sum over the atoms from the gas": -0.02}, "gap_eV": {"r²SCAN+rVV10": 5.39, "HSE06-D3(BJ)": 6.23}, "dipole_e_Å": 0.06}, {"state": "the path's start", "is": "a minimum", "energy_eV": -0.94, "lengths_Å": {"Si112–Cl126": 3.7, "N111–H127": 1.08, "Cl126–H127": 1.94, "Si112–N111": 1.87}, "bonded_neighbours_Å": {"N111": "H125 1.03, H127 1.08, Si81 1.79, Si112 1.87", "Si112": "C113 1.85, C117 1.85, C121 1.85, N111 1.87", "Cl126": "none", "H127": "N111 1.08"}, "bader_charges_e": {"N111": -1.83, "Si112": 2.82, "Cl126": -0.73, "H127": 0.52, "sum over the atoms from the gas": -0.22}, "gap_eV": {"r²SCAN+rVV10": 5.42, "HSE06-D3(BJ)": 6.22}, "dipole_e_Å": -0.07}, {"state": "the saddle", "is": "a saddle", "energy_eV": 0.15, "lengths_Å": {"Si112–Cl126": 2.36, "N111–H127": 1.02, "Cl126–H127": 2.5, "Si112–N111": 2.33}, "angles_deg": {"H127–Cl126–Si112": 70, "N111–Si112–Cl126": 76, "Cl126–H127–N111": 101, "Si112–N111–H127": 106}, "bonded_neighbours_Å": {"N111": "H127 1.02, H125 1.02, Si81 1.75, Si112 2.33", "Si112": "C117 1.86, C121 1.88, C113 1.89, N111 2.33, Cl126 2.36", "Cl126": "Si112 2.36", "H127": "N111 1.02"}, "bader_charges_e": {"N111": -1.66, "Si112": 2.72, "Cl126": -0.74, "H127": 0.5}, "gap_eV": {"r²SCAN+rVV10": 5.32, "HSE06-D3(BJ)": 6.06}, "dipole_e_Å": -0.02}, {"state": "the path's end", "is": "a minimum", "energy_eV": -0.79, "lengths_Å": {"Si112–Cl126": 2.11, "N111–H127": 1.01, "Cl126–H127": 4.15, "Si112–N111": 4.33}, "bonded_neighbours_Å": {"N111": "H125 1.01, H127 1.01, Si81 1.70", "Si112": "C117 1.85, C121 1.86, C113 1.86, Cl126 2.11", "Cl126": "Si112 2.11", "H127": "N111 1.01"}, "bader_charges_e": {"N111": -1.7, "Si112": 2.78, "Cl126": -0.76, "H127": 0.49}, "gap_eV": {"r²SCAN+rVV10": 5.81, "HSE06-D3(BJ)": 6.68}, "dipole_e_Å": 0.43}, {"state": "the surface after the step", "is": "a minimum", "lengths_Å": {"N111–H127": 1.02}, "stiff_vibrations_per_cm": [1583, 3483, 3585], "bonded_neighbours_Å": {"N111": "H125 1.01, H127 1.02, Si81 1.71", "H127": "N111 1.02"}, "bader_charges_e": {"N111": -1.7, "H127": 0.49}, "gap_eV": {"r²SCAN+rVV10": 6.04, "HSE06-D3(BJ)": 6.97}, "band_edges_from_the_vacuum_eV": {"r²SCAN+rVV10": {"highest_filled": -7.46, "lowest_empty": -1.42}, "HSE06-D3(BJ)": {"highest_filled": -8.26, "lowest_empty": -1.29}}, "dipole_e_Å": 0.07}, {"state": "the leaving gas", "is": "a molecule of SiC₃H₉Cl", "lengths_Å": {"Si112–Cl126": 2.08}, "bonded_neighbours_Å": {"Si112": "C117 1.86, C121 1.86, C113 1.86, Cl126 2.08", "Cl126": "Si112 2.08"}, "bader_charges_e": {"Si112": 2.8, "Cl126": -0.79}, "homo_lumo_gap_eV": {"r²SCAN+rVV10": 7.07, "HSE06-D3(BJ)": 7.34}}]}, "structures": {"about": "Positions in Å of the reacting groups and the atoms that hold them, with the vacuum along +z. The minima and saddles are r²SCAN+rVV10's. The slab is periodic in its plane, so two bonded atoms may be printed a cell apart."}, "notes_on_the_results": {"doubts": ["At the path's start Cl126–H127 parted already. No saddle was located for that, and one may lie higher."]}, "run_times": ["relaxations with the learned potential PET-MAD and D3(BJ) (125 atoms): 203 s on 8 vCPUs (Intel Xeon).", "search for the step's paths with the learned potential PET-MAD and D3(BJ) (127 atoms): 6,477 s on 16 vCPUs (AMD EPYC).", "starts for a second search with the learned potential PET-MAD and D3(BJ) (127 atoms): 292 s on 8 vCPUs (Intel Xeon).", "searches for saddles and their ends with a learned potential, and not DFT (127 atoms): 98 s on one shared H100.", "single points on a second search's paths with the learned potential PET-MAD and D3(BJ) (127 atoms): 217 s on 4 vCPUs (AMD EPYC).", "search for the lowest product with the learned potential PET-MAD and D3(BJ) (127 atoms): 435 s on 16 vCPUs (AMD EPYC).", "first guesses at the step's saddles with the learned potential PET-MAD and D3(BJ) (127 atoms): 518 s on 16 vCPUs (Intel Xeon).", "relaxations with a learned potential, and not DFT (113 atoms): 33 s on one shared H100.", "checks of the proposed structures with the learned potential PET-MAD and D3(BJ) (127 atoms): 73 s on 8 vCPUs (AMD EPYC).", "search for adsorbed complexes with the learned potential PET-MAD and D3(BJ) (127 atoms): 1,239 s on 16 vCPUs (AMD EPYC).", "single points of a molecule or a capped cluster in HSE06-D3(BJ), ωB97M-V, r²SCAN+rVV10, in a triple-zeta basis, in PySCF, 8 runs (2 to 21 atoms): 6 to 372 s each on 8 vCPUs (AMD EPYC).", "CCSD(T) of a molecule or a capped cluster in a triple-zeta basis, with MP2 in a quadruple-zeta one, in PySCF, 4 runs (2 to 19 atoms): 8 to 248 s each on 8 vCPUs (AMD EPYC, Intel Xeon).", "CCSD(T) of a molecule or a capped cluster in a triple-zeta basis, with MP2 in a quadruple-zeta one, in PySCF, 4 runs (21 atoms): 251 to 333 s each on 16 vCPUs (Intel Xeon)."]}